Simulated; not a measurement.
{"formula": "SnSe", "space_group": "Cmcm", "property": "surface energy and band edges", "of": {"face": "(1 3 1)", "termination": "Sn, with Se at 0.14 Å beneath it as cut"}, "method": {"name": "r²SCAN+rVV10 on a slab, with HSE06 for the band edges that are marked so", "program": "dft", "known_error": "In our tests on ten faces, ionisation energies were on average 0.4 eV off in HSE06 and 0.8 in r²SCAN, and up to 1.1 and 1.7 too low (MgO), and seven faces' affinities 0.3 and 0.4 eV off on average, and up to 0.9 and 1.2; the surface energy is untested."}, "notes": ["Layers, chains or molecules can stay where the learned potential left them, with forces under the limit, so the outer atoms' moves are unsure.", "The cut breaks 9.0 Sn–Se (3.01 Å) bonds per nm², for the two new faces together.", "The slab is bare and stoichiometric. A learned potential (PET-OMat) chose its cut and starting positions, from which r²SCAN+rVV10 relaxed it, with its middle held. A reconstruction may have been missed.", "The values leave out spin–orbit coupling.", "The remaining notes are on the crystal's structure and ground state.", "A real form can lie above another if it is made at high pressure or temperature. DFT can also misrank two forms, as r²SCAN puts rutile above anatase, and hcp Co above bcc."], "caution": "Some of these results are doubtful; see the notes after them.", "structure": {"cell": {"a": 4.249, "b": 11.787, "c": 4.224}, "sites": [["Sn", "4c", 0, 0.1252, 0.25], ["Se", "4c", 0, 0.3547, 0.25]], "relaxed_in": "r²SCAN+rVV10", "starting_structure": "a calculated one from the Materials Project", "slab": {"atoms": 40, "thickness_A": 23.8, "surface_cell": {"a": 5.99, "b": 7.56, "gamma": 78.8}}}, "values": {"surface_energy_J_per_m2": 0.35, "ionisation_energy_eV": 4.57, "electron_affinity_eV": 4.28, "ionisation_energy_hse06_eV": 4.62, "electron_affinity_hse06_eV": 4.14, "gap_at_face_eV": 0.29, "tensile_surface_stress_averaged_over_directions_N_per_m": -0.5, "outer_atoms_move_out_from_slab_middle_A": {"Sn": -0.16}}, "measured": ["Measured on SnSe (orthorhombic (GeS-type, Pnma)): electron affinity 4.03 eV ((100) face, photoemission plus optical absorption).", "Measured on SnSe (orthorhombic (GeS-type, Pnma)): ionisation energy 4.92 eV ((100) face, XPS secondary cut-off)."], "ground_state": {"method": "r²SCAN+rVV10", "program": "dft", "energy_above_hull_meV_per_atom": 20, "magnetic_order": "none"}, "notes_on_the_results": {"notes": ["The surface stress isn't converged with thickness: a thinner slab gives -0.2 N/m.", "The remaining notes are on the crystal's structure and ground state.", "The crystal lies 20 meV per atom above another structure of this formula, one from the Materials Project in space group Pnma.", "In r²SCAN+rVV10, a gap as narrow as this crystal's is often half the real one, or less."]}, "run_times": {"this_property": ["The learned potential PET-OMat, first guess at the structure, which DFT may not use (4 atoms): 8 s on 4 vCPUs (Intel Xeon).", "The learned potential PET-OMat, screening and relaxations of candidate slabs, 3 runs (at most 128 atoms): from 25 s (1 face) to 48 s (13 faces) on 16 vCPUs, summing to 1.8 min.", "r²SCAN+rVV10 relaxation in a fixed cell, 6 runs (cell with vacuum): from 32 s (16 atoms, 36 k-points, 2 steps) to 9.3 min (40 atoms, 12 k-points, 8 steps) on 16 vCPUs (AMD EPYC), summing to 25 min.", "r²SCAN+rVV10 single point, 7 runs: from 12 s (4 atoms, 294 k-points) to 78 s (16 atoms, 49 k-points, cell with vacuum) on 4 vCPUs, summing to 4.1 min.", "r²SCAN+rVV10 single point, 5 runs (cell with vacuum): from 33 s (28 atoms, 9 k-points) to 1.7 min (40 atoms, 20 k-points) on 16 vCPUs (AMD EPYC), summing to 4.6 min.", "r²SCAN+rVV10 single point with band energies, 3 runs (cell with vacuum): from 28 s (16 atoms, 49 k-points, bands at 39 k-points) to 2.7 min (40 atoms, 20 k-points, bands at 29 k-points) on 16 vCPUs (AMD EPYC), summing to 4.3 min.", "r²SCAN+rVV10 single point with band energies, 2 runs (4 atoms, bands at 1 k-point): 10 s (189 k-points) and 11 s (192 k-points) on 4 vCPUs (AMD EPYC).", "HSE06 single point with band energies, 3 runs (4 atoms, 189 k-points): from 61 s (bands at 8 k-points) to 70 s (bands at 9 k-points) on 16 vCPUs (AMD EPYC), summing to 3.2 min.", "HSE06 single point, 3 runs (cell with vacuum): from 89 s (12 atoms, 16 k-points) to 22 min (28 atoms, 9 k-points) on 16 vCPUs (AMD EPYC), summing to 32 min.", "Together these used 19 vCPU-hours.", "These runs were for 3 cuts of its faces together."]}}